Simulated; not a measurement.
{"formula": "K2USnO6", "space_group": "Fm-3m", "property": "Mössbauer parameters", "of": {"nucleus": "119Sn"}, "method": {"name": "r²SCAN", "program": "dft", "known_error": "In our tests its isomer shifts missed 27 measured ones by 0.12 mm/s on average, and its splittings were typically a quarter off, and too large for tin(II)."}, "notes": ["The parameters are for atoms at rest. Velocities are for the γ ray of 23.87 keV.", "The isomer shift is against CaSnO₃ or SnO₂, from the density at the nucleus by a straight line that is fitted to the measured shifts of 27 sites. How well it ranks similar crystals hasn't been tested.", "The values leave out spin–orbit coupling.", "The remaining notes are on the crystal's structure and ground state.", "Where empty 5f levels set the gap, that in r²SCAN can be far narrower than a hybrid functional's, and we haven't tested it against measurement.", "With spin–orbit coupling a gap in r²SCAN is usually too narrow, so it needn't be nearer the real one than the gap without."], "values": {"sites": {"Sn": {"isomer_shift_mm_per_s": 0.12, "quadrupole_splitting_mm_per_s": 0}}}, "structure": {"cell": {"a": 8.301}, "sites": [["K", "8c", 0.25, 0.25, 0.25], ["U", "4a", 0, 0, 0], ["Sn", "4b", 0.5, 0.5, 0.5], ["O", "24e", 0.2506, 0, 0]], "relaxed_in": "r²SCAN", "starting_structure": "a calculated one from the Alexandria database"}, "ground_state": {"method": "r²SCAN", "program": "dft", "energy_above_hull_meV_per_atom": 0, "magnetic_order": "none"}, "notes_on_the_results": {"notes": ["By Löwdin's projections, Sn's valence shell holds 0.83 s and 1.52 p electrons. These counts move charge from anions to cations, so they compare only between sites with like neighbours, and to about 0.03 electron. In a few test crystals an s electron was worth about +3.6 mm/s of shift, and a p electron −0.4."]}, "run_times": {"this_property": ["r²SCAN single point with electric field gradients (10 atoms, 7×7×7 k-mesh): 7 s on 4 vCPUs (Intel Xeon).", "r²SCAN single point (10 atoms, 7×7×7 k-mesh): 10 s on 4 vCPUs (Intel Xeon).", "Together these used 68 vCPU-seconds."]}}